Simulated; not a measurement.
{"formula": "BiF5", "space_group": "I4/m", "property": "point defect", "of": {"defect": "Bi vacancy"}, "method": {"name": "r²SCAN+rVV10 supercell at one k-point, searched from several starting structures in PBEsol, corrected for its size, and set against HSE06's band edges", "program": "VASP 6.6.1, with our DFT code for the band edges and the permittivity, and pydefect 0.10.1 for the correction", "known_error": "This sort of defect wasn't checked systematically, but donors' levels deeper than 0.1 eV were 0.4 eV from measured ones on average, and anion vacancies' 0.6 eV; formation energies were 0.5 eV off for Schottky and Frenkel pairs, nearly all in halides, and a like calculation of neutral oxygen vacancies was 0.8 eV off."}, "notes": ["Charges from +1 to −5 were calculated, in a supercell of 60 atoms whose images lie 9.9 Å apart. There, at one mean-value k-point, away from Γ, VASP relaxed 36 defect structures with PBEsol, and then, with r²SCAN+rVV10, the best at each charge that the defect held. A relaxation stops, often at its first step in the second functional, once it is predicted to gain under 4 meV more in the first or 8 meV in the second, and that gain is counted. One that runs out of steps may have up to 50 meV left. The size correction (after Kumagai and Oba) uses a static permittivity of 4.3 to 12.9 by axis.", "The band edges are HSE06's, by our DFT code, 4.1 eV apart. Aligned by the mean electrostatic potential, HSE06's valence-band top lies 1.08 eV below r²SCAN+rVV10's, and its conduction-band bottom 0.39 eV above r²SCAN+rVV10's, whose gap is 2.65 eV with the supercell's settings. These values leave out spin–orbit coupling, which widens the ground state's gap by 0.04 eV. Unless it is said below, a deep level stays put while those edges move, so its depth changes by that edge's shift.", "The remaining notes are on the crystal's structure and ground state.", "The gap of a halide in r²SCAN+rVV10 is typically 25 to 35% too narrow, by our tests."], "caution": "Some of these results are doubtful; see the notes after them.", "values": {"stable_charges": null, "transition_levels": null, "formation_energy_with_fermi_level_at_valence_band_top_eV": null, "formation_energy_with_fermi_level_in_mid_gap_eV": null}, "structure": {"cell": {"a": 6.29, "c": 4.26}, "sites": [["Bi", "2a", 0, 0, 0], ["F", "2b", 0, 0, 0.5], ["F", "8h", 0.1019, 0.2955, 0]], "relaxed_in": "r²SCAN+rVV10", "starting_structure": "a measured one from the Crystallography Open Database"}, "ground_state": {"method": "r²SCAN+rVV10", "program": "our DFT code", "energy_above_hull_meV_per_atom": 0, "magnetic_order": "none"}, "notes_on_the_results": {"notes": ["The defect's levels aren't settled, since at a charge of +1, −3 and −5 the whole cell rearranged. Started from the same rearrangement, the perfect supercell gains nothing that matters in PBEsol, so the rearrangement is the defect's own, and reaches too far for this cell.", "The study goes on without counting those runs of the defect, so none of the numbers below is settled. That leaves no calculated state at a charge of −5, though one there may be stable. It may lie far lower, so any formation energy below may be far too high, and any charge beyond those that were calculated is a guess. As the Fermi level rises through the gap, the defect's charge goes from 0 to −1. (0/−1) lies 2.32 eV above the valence-band top and 1.80 eV below the conduction-band bottom: its hole traps itself on and around one F (one with 4 Bi neighbours). That comes from the closed shell's own orbital, counted from the band edge, which avoids the self-interaction that spreads such a carrier. This level moves with that edge, so HSE06's shift is no part of its depth. In our tests a carrier that spreads this far over its neighbours came out 0.2 to 0.3 eV too deep in a cell of the usual size.", "At a charge of −1, its 6 nearest F (at first 1.97 to 2.13 Å away) move by up to 0.4 Å inwards, and 4 atoms have between them formed 2 F–F bonds of 1.43 Å. At a charge of 0 the defect has the trapped hole. 26% of its orbital is on one F, with 74% in all on three more F nearby. The first F's 4 bonds to Bi, of 4.02 to 4.14 Å, lengthen by between 0.05 and 0.29 Å. The F moves 0.41 Å relative to those neighbours. Of the atoms that hold it, two F close from 3.34 to 2.66 Å.", "Formation energy, not settled: 3.31 eV with the Fermi level in mid-gap (3.31 eV at the valence-band top and 1.51 eV at the conduction-band bottom), with a chemical potential, counted from the element at 0 K, of −8.89 eV for Bi, in equilibrium with solid BiF₃ from the Materials Project. By these energies the crystal can't form from F₂ at 1000 K and 1 bar (−1.09 eV for F), so the growth that needs the least of that gas is taken, whether or not it is the best.", "At a charge of 0 the defect can capture an electron from the conduction-band bottom, which frees 1.80 eV. Its luminescence isn't settled, since its levels aren't, so these numbers are only for information. The atoms then move, by 4.0 amu^½ Å in mass-weighted distance, and give 1.00 eV to phonons, so the emission peaks at 0.79 eV. Of that relaxation, 0.43 eV is the correction for the cell's size, mostly for the ions' polarisation beyond it. The motion and its forces are only those within the cell. By the forces that set off that motion, the phonons' mean energy is 68 meV, and so the Huang–Rhys factor is 15. That makes the band 0.62 eV wide at half its height in the cold, and 0.66 eV at 300 K. The two states' parabolas cross 0.16 eV up, which is the classical barrier to capture without light. Any error in HSE06's gap passes into these energies.", "At a charge of +1, −1, −3 and −5 at least one starting structure didn't settle, or rearranged the whole cell, and is left out. At a charge of −3 or above, the vacancy's holes can bond the anions around it in many ways. So further starting structures brought those anions together, or moved one towards the empty site. The most promising new structures, if any, were also relaxed in r²SCAN+rVV10, and count where it finds them clearly lower. A still lower one isn't ruled out.", "These further numbers aren't settled. States at a charge of +1, −3 and −5 aren't counted, since the whole cell rearranged. If they are counted, then by r²SCAN+rVV10's own states, at +1, 0, −1, −2, −3 and −5, without the trapped one, (+1/−1) lies 1.61 eV above the valence-band top, (−1/−3) lies 0.93 eV below the conduction-band bottom and (−3/−5) lies 0.27 eV below the conduction-band bottom.", "The remaining notes are on the crystal's structure and ground state.", "Its volume ends 8% smaller than in the measured structure from which it began. The calculation leaves out thermal and zero-point expansion.", "Learned potentials relaxed some other structures of this formula and put them higher, and DFT didn't calculate them, so one may still be lower."]}, "run_times": {"this_property": ["Our DFT code, r²SCAN single point, 2 runs (6 atoms): 6 s (108 k-points) and 7 s (500 k-points) on 4 vCPUs (AMD EPYC).", "Our DFT code, r²SCAN single point with band energies, 3 runs (6 atoms): from 6 s (108 k-points, bands at 16 k-points) to 7 s (7×7×7 k-mesh, bands at 4 k-points) on 4 vCPUs (AMD EPYC), summing to 20 s.", "Our DFT code, HSE06 single point with band energies (6 atoms, 6×6×6 k-mesh, bands at 1 k-point): 26 s on 16 vCPUs (AMD EPYC).", "Our DFT code, r²SCAN DFPT Γ-point phonons, permittivity and Born charges with their ground state (6 atoms, 108 k-points, further k-points of its own for the field's response): 26 s on 4 vCPUs (AMD EPYC).", "pydefect, finite-size charge corrections, 49 runs: 2 to 3 s each on 4 vCPUs, summing to 1.9 min.", "Its runs, timed or not, include those on the perfect crystal, and any on an element, but not those behind its hull of competing phases."]}}